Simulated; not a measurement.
{"formula": "W2Fe5AlB2", "space_group": "P4/mbm", "property": "Bader charges", "method": {"name": "r²SCAN, with Bader's analysis of the density", "program": "our DFT code", "known_error": "In our tests on over 100 crystals, our DFT code's and VASP's mean charges of an element differed by 0.01 e in the median, and by about 0.3 e at most, in perchlorates, where our DFT code's match a calculation with all the electrons."}, "notes": ["Sites are numbered by element in the order of the structure's list, and are given only where an element's atoms differ by 0.05 e or more.", "A Bader charge is not an oxidation state: in a salt it's usually smaller, and in an alloy it also counts how the atoms share the space.", "Our own script averages the atoms' charges, and gives any maximum of the density on a bond between two like atoms of a non-metal or metalloid to those atoms.", "Electrons between the atoms, as in an electride, count as an atom's unless the density has a maximum there.", "The values leave out spin–orbit coupling.", "The remaining notes are on the crystal's structure and ground state.", "r²SCAN puts the magnetic metals Cr, Fe and Co too low in energy beside many of their compounds, so one that has been made can seem unstable, most of all where that element is among its competing phases."], "caution": "The crystal's structure or ground state is in some doubt; see the notes after the results.", "values": {"mean_charges_e": {"W": 0.76, "Fe": -0.46, "Al": 2.0, "B": -0.61}, "charges_of_unlike_sites_e": {"Fe1": -0.07, "Fe2": -0.56}, "mean_basin_volumes_Å3": {"W": 13.6, "Fe": 11.5, "Al": 4.9, "B": 7.3}}, "structure": {"cell": {"a": 8.634, "c": 2.799}, "sites": [["W", "4g", 0.1781, 0.6781, 0], ["Fe", "2c", 0, 0.5, 0.5], ["Fe", "8j", 0.0667, 0.2192, 0.5], ["Al", "2a", 0, 0, 0], ["B", "4g", 0.3781, 0.8781, 0]], "relaxed_in": "r²SCAN", "starting_structure": "a calculated one from the Alexandria database"}, "ground_state": {"method": "r²SCAN", "program": "our DFT code", "energy_above_hull_meV_per_atom": 136, "magnetic_order": "antiferromagnetic"}, "notes_on_the_results": {"notes": ["The remaining notes are on the crystal's structure and ground state.", "DFT often gives a metal weak moments that the real one lacks, so this one's may not be real."]}, "run_times": {"this_property": ["Our DFT code, r²SCAN single point with Bader charges (40 atoms, 250 k-points, spin-polarised): 5.7 min on 16 vCPUs (AMD EPYC)."]}}